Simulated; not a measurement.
{"material": "amorphous Ge₄₂As₂₇Se₃₁", "nominal_atomic_percent": {"As": 27.0, "Ge": 42.0, "Se": 31.0}, "how_its_cells_were_made": "A learned potential (a NEP) cooled 6 melts of about 100 atoms (starting temperature 1200 K) at 0.7 K/ps, under 0.3 GPa, and another, PET-MAD, annealed them. VASP, in r²SCAN+rVV10 without spin, then relaxed each glass's atoms and volume at 0 K. The melts were cooled under a load, which was chosen to bring six trial glasses near their measured densities. So fast a quench leaves more disorder than a real glass has, and the composition may really crystallise or unmix.", "cell": "Number 1 of 6. One cell's values scatter about the glass's.", "atoms_in_the_cell": {"As": 26, "Ge": 41, "Se": 30}, "structure": {"method": "A learned potential's quench, last relaxed in r²SCAN+rVV10 by our DFT code.", "cubic_cell_side_angstrom": 13.74, "positions_angstrom": {"As": [[13.17, 5.49, 7.52], [11.82, 3.42, 7.08], [4.44, 3.29, 8.68], [5.3, 1.14, 4.15], [7.49, 10.34, 10.81], [13.38, 5.43, 2.23], [7.16, 12.67, 2.17], [4.57, 1.0, 11.95], [4.91, 5.31, 4.97], [11.43, 2.79, 9.5], [1.71, 1.46, 10.18], [10.56, 12.82, 10.82], [3.01, 5.2, 9.37], [6.55, 10.15, 7.3], [13.53, 1.68, 6.57], [12.38, 12.71, 9.11], [11.51, 5.04, 3.88], [2.8, 2.5, 6.98], [2.73, 6.33, 5.55], [4.94, 11.99, 1.38], [3.69, 0.29, 1.94], [7.68, 12.39, 12.19], [9.33, 1.28, 4.51], [9.03, 13.67, 9.07], [1.65, 4.87, 12.91], [2.94, 1.59, 13.66]], "Ge": [[1.39, 3.89, 10.66], [1.97, 10.07, 7.52], [7.25, 11.93, 8.91], [3.89, 5.39, 13.74], [0.17, 3.39, 0.66], [10.5, 10.46, 7.01], [11.6, 0.46, 5.58], [12.45, 6.03, 11.95], [7.52, 1.06, 1.08], [7.23, 2.21, 3.25], [9.31, 3.77, 5.48], [3.46, 9.26, 5.36], [7.35, 5.6, 12.35], [1.61, 12.74, 2.06], [1.39, 0.25, 12.3], [9.96, 10.43, 10.77], [13.57, 10.48, 9.05], [9.83, 4.46, 2.15], [10.64, 12.87, 7.41], [1.88, 5.52, 3.33], [8.59, 9.24, 6.05], [7.91, 10.14, 3.85], [0.77, 7.27, 12.73], [1.77, 4.77, 7.27], [5.78, 4.72, 7.2], [4.06, 13.27, 6.82], [6.25, 2.3, 13.12], [12.74, 12.23, 4.55], [8.66, 11.32, 0.55], [13.13, 13.62, 1.53], [10.3, 7.13, 12.44], [5.28, 12.51, 12.74], [1.94, 11.59, 12.24], [12.9, 4.72, 9.89], [10.34, 2.04, 2.4], [7.92, 7.95, 1.76], [13.3, 1.26, 9.0], [3.98, 3.04, 4.89], [8.9, 6.08, 0.5], [11.13, 7.47, 4.61], [4.69, 8.35, 7.52]], "Se": [[0.14, 10.26, 11.42], [1.44, 12.33, 4.38], [12.68, 1.84, 2.85], [5.27, 3.76, 1.0], [13.2, 7.51, 1.15], [2.21, 3.16, 3.28], [7.47, 3.41, 11.43], [3.35, 6.79, 1.87], [7.55, 3.16, 7.1], [9.8, 0.96, 0.38], [2.06, 12.39, 8.03], [5.57, 13.57, 8.73], [11.89, 3.97, 13.1], [7.05, 9.45, 0.18], [10.81, 9.46, 12.76], [8.66, 6.79, 10.73], [5.25, 11.29, 5.63], [3.07, 8.72, 9.22], [11.8, 11.86, 2.38], [6.48, 8.08, 3.66], [9.3, 6.96, 6.2], [5.19, 6.67, 12.21], [4.07, 10.96, 11.4], [9.91, 8.96, 2.74], [12.84, 0.24, 12.95], [12.46, 10.12, 5.67], [1.7, 10.74, 0.75], [7.73, 4.57, 3.52], [11.29, 9.23, 9.03], [6.27, 6.76, 8.36]]}}, "density": {"method": "The volume that VASP's r²SCAN+rVV10 gave after the learned potential's quench.", "known_error": "It was about 4% under the measured density in 32 chalcogenide glasses and films.", "g_per_cm3": 4.67}, "thermal_conductivity": {"method": "Calculated by the harmonic theory of Allen and Feldman, in r²SCAN+rVV10 without spin, by our plane-wave PAW DFT code. That relaxed the cell's atoms again at its volume, to 0.003 eV/Å, and found its force constants by perturbation theory, at 300 eV and Γ. They were interpolated to 4×4×4 wavevectors. The long-ranged forces of the Born charges are left out in this cell, and the levels there are smeared by 0.05 eV. A mode's diffusivity sums its couplings to the others by the heat flux, and we gave that sum's delta function a Gaussian's standard deviation of 0.48 meV, which is four spacings of the lower half of the modes. The modes have Bose–Einstein statistics, and the structure is frozen at every temperature. Anharmonicity, the long free paths of sound waves, any electrons' heat and a film's interfaces are left out.", "known_error": "It usually reads low, and it failed its check on changes. For about 35 chalcogenide glasses and films at room temperature, it gave a median of about 0.75 of the measured value, and 0.6 to 1.15 for eight in ten. Most bulk selenides read about 0.7, as did Ge₂Sb₂Te₅, the best-measured film, while one laboratory's films and two Te-rich glasses mostly read high. It followed the changes among bulk Ge–Ga–Se glasses, but among like tellurides it did worse than assuming none. Other temperatures are unchecked, and many such glasses soften or crystallise below 600 K.", "at_300_k_w_per_m_k": 0.183, "along_x_y_and_z_at_300_k_w_per_m_k": [0.215, 0.148, 0.188], "by_temperature_w_per_m_k": {"100 K": 0.16, "150 K": 0.173, "200 K": 0.179, "250 K": 0.182, "300 K": 0.183, "400 K": 0.185, "500 K": 0.186, "600 K": 0.186}, "notes_on_the_results": {"cautions": ["Its response to a field was very uneven, or off by over 10% by the program's estimate, so it was run again without the field."]}}, "run_times": ["r²SCAN+rVV10 relaxation, perturbation theory with a field and Allen–Feldman sums in our DFT code (97 atoms): 853 s on 16 vCPUs (AMD EPYC).", "r²SCAN+rVV10 relaxation, perturbation theory and Allen–Feldman sums in our DFT code (97 atoms): 696 s on 16 vCPUs (AMD EPYC)."]}